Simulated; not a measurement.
{"formula": "Cu2BeSiS4", "space_group": "I-42m", "property": "pair of antisites", "of": {"defect": "Be and Cu on each other's sites", "charge": 0}, "method": {"name": "r²SCAN supercell, relaxed in a fixed cell", "program": "dft", "known_error": "It wasn't checked against measurement; in our tests larger cells changed it by up to 0.52 eV, and may change it by more where the two atoms aren't neighbours or leave their sites."}, "notes": ["Two nearby atoms of unlike elements, from among Be, Cu and Si, were exchanged in a supercell of 64 atoms that repeats every 10.0 Å, and all atoms were relaxed in the fixed cell.", "Only the neutral defect was calculated, though in a crystal with a gap a charged one may cost less.", "The remaining notes are on the crystal's structure and ground state.", "r²SCAN puts Cu's and Ag's filled d levels too high, so such a compound's gap is typically 0.6 to 1.1 eV too narrow, and can close."], "caution": "The crystal's structure or ground state is in some doubt; see the notes after the results.", "structure": {"cell": {"a": 5.005, "c": 10.596}, "sites": [["Cu", "4d", 0, 0.5, 0.25], ["Be", "2a", 0, 0, 0], ["Si", "2b", 0, 0, 0.5], ["S", "8i", 0.2493, 0.2493, 0.1158]], "relaxed_in": "r²SCAN", "starting_structure": "a calculated one, made by putting other elements into a structure from the Materials Project or the Crystallography Open Database and relaxing it with the learned potential PET-OMat"}, "values": {"energy_to_exchange_two_nearby_atoms_eV": 0.13}, "ground_state": {"method": "r²SCAN", "program": "dft", "energy_above_hull_meV_per_atom": 35, "magnetic_order": "none"}, "notes_on_the_results": {"notes": ["The cheapest pair is Be–Cu (3.64 Å), whose exchange takes 0.13 eV.", "The mean distance to the atoms that were nearest to each site goes from 2.15 to 2.29 Å with Cu on Be's site (4 S) and from 2.27 to 2.14 Å with Be on Cu's site (4 S).", "The crystal's gap in r²SCAN is 1.85 eV, and the swap leaves no level deep in it, and no free electrons or holes.", "A learned potential (PET-OMat) gave DFT its first guess, and found no other low minimum by pushing the atoms around this pair, leaving aside any in which it goes back. Further pairs were relaxed only with that potential, which puts Be–Si (3.54 Å) and Cu–Si (3.64 Å) higher, though it can misrank them.", "The remaining notes are on the crystal's structure and ground state.", "The crystal lies 35 meV per atom above another structure of this formula, one from our own calculations in space group I-4."]}, "run_times": {"this_property": ["The learned potential PET-OMat, relaxations of a supercell with an antisite pair (64 atoms, 3 defect positions): 31 s on 16 vCPUs (AMD EPYC).", "r²SCAN relaxation in a fixed cell, 2 runs (64 atoms, 9 k-points, 4 steps): 18 to 25 s each on 16 vCPUs.", "r²SCAN single point, 3 runs (64 atoms): from 28 s (16 k-points) to 58 s (9 k-points, spin-polarised) on 16 vCPUs (Intel Xeon), summing to 2.1 min.", "r²SCAN single point, 2 runs (8 atoms): 7 s (128 k-points) and 8 s (72 k-points) on 4 vCPUs (Intel Xeon).", "Together these used 55 vCPU-minutes.", "Its runs, timed or not, include those on the perfect crystal."]}}